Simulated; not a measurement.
{"formula": "CuFeRh4Se8", "space_group": "F-43m", "property": "altermagnetism and spin splitting", "method": {"name": "r²SCAN", "program": "dft", "known_error": "Its classing of a given order agreed with a second analysis for all 137 antiferromagnets in our tests, so it is as sure as the calculated order and structure."}, "notes": ["In the calculated order, spins are opposed in half of the Fe–Fe pairs at 7.32 Å and in all at 10.35 Å. The real crystal's pattern can be another.", "The remaining notes are on the crystal's structure and ground state.", "r²SCAN's large moments can open a gap in a chalcogenide or pnictide of Fe, Co or Ni that is really a metal, as FeSe is, though a real gap may also be over twice as wide.", "r²SCAN can choose the wrong magnetic order, or give one to a crystal that really has none."], "values": {"is_altermagnet": false, "largest_spin_moment_within_a_sphere_μB": 3.36}, "structure": {"cell": {"a": 10.351}, "sites": [["Cu", "4a", 0, 0, 0], ["Fe", "4c", 0.25, 0.25, 0.25], ["Rh", "16e", 0.6264, 0.6264, 0.6264], ["Se", "16e", 0.3837, 0.3837, 0.3837], ["Se", "16e", 0.8646, 0.8646, 0.8646]], "relaxed_in": "r²SCAN", "starting_structure": "a calculated one from the Materials Project"}, "ground_state": {"method": "r²SCAN", "program": "dft", "energy_above_hull_meV_per_atom": 0, "magnetic_order": "antiferromagnetic"}, "notes_on_the_results": {"notes": ["It isn't an altermagnet, since a translation takes one spin's atoms to the other's, which makes the two spins' bands the same at every k-point. None of the orders that were searched is one."]}}